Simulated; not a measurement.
{"formula": "NaTlOsCl6", "space_group": "C2", "property": "altermagnetism and spin splitting", "method": {"name": "r²SCAN+rVV10", "program": "dft", "known_error": "Its classing of a given order agreed with a second analysis for all 137 antiferromagnets in our tests, so it is as sure as the calculated order and structure."}, "notes": ["These values belong to the calculated collinear order, which may well not be the real one, and another order would have others.", "The values leave out spin–orbit coupling.", "The remaining notes are on the crystal's structure and ground state.", "Without a U, the gap in r²SCAN+rVV10 of a compound with moments on an open d shell can be several times too narrow.", "The magnetic orders were compared without spin–orbit coupling, which is strong on Os, and can change which is lowest.", "r²SCAN+rVV10 can choose the wrong magnetic order, or give one to a crystal that really has none."], "caution": "The crystal's structure or ground state is in some doubt; see the notes after the results.", "values": {"is_altermagnet": false, "largest_spin_moment_within_a_sphere_μB": 1.17}, "structure": {"cell": {"a": 6.997, "b": 11.164, "c": 6.452, "beta": 91.85}, "sites": [["Na", "2a", 0, 0, 0], ["Tl", "2b", 0, 0.3127, 0.5], ["Os", "2a", 0, 0.6489, 0], ["Cl", "4c", 0.1437, 0.7995, 0.2018], ["Cl", "4c", 0.1597, 0.5054, 0.2039], ["Cl", "4c", 0.2453, 0.1417, 0.2292]], "relaxed_in": "r²SCAN+rVV10", "starting_structure": "a calculated one from the Alexandria database"}, "ground_state": {"method": "r²SCAN+rVV10", "program": "dft", "energy_above_hull_meV_per_atom": 74, "magnetic_order": "antiferromagnetic"}, "notes_on_the_results": {"notes": ["In the calculated order, spins are opposed in all of the Os–Os pairs at 6.45 Å and in all at 6.59 Å. The real crystal's pattern can be another.", "It isn't an altermagnet, since a translation takes one spin's atoms to the other's, which makes the two spins' bands the same at every k-point. None of the orders that were searched is one.", "The remaining notes are on the crystal's structure and ground state.", "The crystal's relaxation began in space group P312 with 9 atoms in the primitive cell, and didn't keep that symmetry."]}}